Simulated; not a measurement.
{"formula": "SrNiIn6", "space_group": "P4/mmm", "property": "plasma frequency and Fermi velocity", "method": {"name": "r²SCAN", "program": "The DFT code and BoltzTraP2 26.3.1", "known_error": "In our tests on 28 metals, its plasma frequencies missed the measured ones by 13% in the median and were mostly too high, most of all in the magnets Fe and FeSn, at 1.7 and 2.6 times the measured."}, "notes": ["BoltzTraP2 interpolated the bands from 660 irreducible k-points. The sums over the Fermi surface are at 300 K, without spin–orbit coupling. The plasma frequency is Drude's, unscreened. All electrons are taken to have one mean free path λ, which isn't calculated. Correlations that make electrons heavier are left out."], "values": {"plasma_frequency_eV": 5.05, "rms_fermi_velocity_1e5_m_per_s": 8.72, "resistivity_times_mean_free_path_1e-16_ohm_m2": 18.0, "lowest_plasma_frequency_eV": 4.3, "highest_plasma_frequency_eV": 5.39, "resistivity_times_mean_free_path_along_best_axis_1e-16_ohm_m2": 15.9, "resistivity_times_mean_free_path_along_worst_axis_1e-16_ohm_m2": 24.7}, "structure": {"cell": {"a": 4.615, "c": 9.351}, "sites": [["Sr", "1a", 0, 0, 0], ["Ni", "1b", 0, 0, 0.5], ["In", "2h", 0.5, 0.5, 0.1481], ["In", "4i", 0, 0.5, 0.3431]], "relaxed_in": "r²SCAN", "starting_structure": "a calculated one from the Alexandria database"}, "ground_state": {"method": "r²SCAN", "program": "dft", "energy_above_hull_meV_per_atom": 25, "magnetic_order": "none"}, "notes_on_the_results": {"notes": ["The plasma frequency is 5.39 eV in the ab plane and 4.30 along c, with a root mean square of 5.05. On their own k-mesh, these sums have 0.32 states per eV and atom at the Fermi level.", "The resistivity times λ is 15.9 × 10⁻¹⁶ Ω m² in the ab plane and 24.7 along c, with a harmonic mean of 18.0."]}, "run_times": {"this_property": ["r²SCAN single point with band energies, 2 runs (8 atoms, 216 k-points): 18 s (bands at 50 k-points) and 24 s (bands at 108 k-points) on 4 vCPUs (AMD EPYC).", "r²SCAN single point with band energies, 5 runs (8 atoms, 216 k-points): from 12 s (bands at 256 k-points) to 20 s (bands at 320 k-points) on 16 vCPUs (AMD EPYC), summing to 85 s.", "BoltzTraP2, band interpolation and Boltzmann transport, 4 runs (8 atoms, 4 bands): from 7 s (50 irreducible k-points) to 12 s (108 irreducible k-points) on 4 vCPUs (AMD EPYC), summing to 38 s.", "Together these used 28 vCPU-minutes."]}}